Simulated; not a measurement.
{"formula": "Al4C3", "space_group": "R-3m", "property": "point defect", "of": {"defect": "Ni on Al's site", "site": ["Al", "6c", 0, 0, 0.2935]}, "method": {"name": "HSE06 supercell at one k-point, with the atoms held where r²SCAN left them after a search in PBEsol, and corrected for its size", "program": "VASP 6.6.1, with our DFT code for the band gap and the permittivities, and pydefect 0.10.1 for the correction", "known_error": "Twelve levels of V to Ni in five semiconductors, none an oxide or halide, lay 0.2 eV too near the valence band on average and up to 0.75."}, "notes": ["Where Ni has a partly filled d or f shell, its levels are less sure, since its structures and spins are r²SCAN's, and a hybrid too can misplace such a shell.", "Only the nearest neighbours are listed, so longer bonds may be left out.", "The remaining notes are on the crystal's structure and ground state.", "The gap in r²SCAN is typically 20 to 30% too narrow, by our tests."], "caution": "Some of these results are doubtful; see the notes after them.", "structure": {"cell": {"a": 3.337, "c": 24.948}, "sites": [["Al", "6c", 0, 0, 0.1301], ["Al", "6c", 0, 0, 0.2935], ["C", "3a", 0, 0, 0], ["C", "6c", 0, 0, 0.2168]], "relaxed_in": "r²SCAN", "starting_structure": "a measured one from the Crystallography Open Database"}, "values": {"host_band_gap_eV": 2.16, "stable_charges": [0, -1, -2], "transition_levels": [{"charges": "0/-1", "above_valence_band_eV": 0.27, "below_conduction_band_eV": 1.89}, {"charges": "-1/-2", "above_valence_band_eV": 1.35, "below_conduction_band_eV": 0.81}]}, "ground_state": {"method": "r²SCAN", "program": "our DFT code", "energy_above_hull_meV_per_atom": 0, "magnetic_order": "none"}, "notes_on_the_results": {"notes": ["Charges from +1 to −3 were calculated, in a supercell of 63 atoms whose images lie 9.8 Å apart. There, at one k-point, VASP relaxed 23 defect structures with PBEsol, and then, with r²SCAN, the best at each charge that the defect held. A relaxation stops, often at its first step in the second functional, once it is predicted to gain under 4 meV more in the first or 8 meV in the second, and that gain is counted. One that runs out of steps may have up to 50 meV left. The size correction (after Kumagai and Oba) uses a static permittivity of 15.3 to 17.1 by axis. Of two sites it is on the one that is lowest at a charge of −1, by 1.11 eV in PBEsol. Its other charges were started only there, and on another site its levels may differ.", "VASP then ran HSE06 on four of the defect's structures and on the perfect cell, with the atoms held. Those are the states that were stable in r²SCAN or might become so, and the hybrid hasn't tested any other charge. The valence-band top is the perfect cell's highest level, moved by r²SCAN's step from its k-point to the true top, and the gap of 2.2 eV is HSE06's by our DFT code.", "As the Fermi level rises through the gap, the defect's charge goes from 0 to −1, then −2. (0/−1) lies 0.27 eV above the valence-band top and 1.89 eV below the conduction-band bottom. (−1/−2) lies 1.35 eV above the valence-band top and 0.81 eV below the conduction-band bottom. No positive state was found to be stable in the gap.", "Counting from the valence-band top, the study from r²SCAN's energies, in the same gap, has (0/−1) at 0.68 eV; (−1/−2) at 1.45 eV; (−2/−3) at 2.14 eV.", "At a charge of −1, with two unpaired electrons and 83% of the atoms' spin on one Ni, it has 4 C at 1.91 to 2.32 Å, where Al had 4 C at 1.91 to 2.17 Å. At a charge of 0, with three unpaired electrons and 65% of the atoms' spin on one Ni, it has 4 C at 1.89 to 2.25 Å, where Al had 4 C at 1.91 to 2.17 Å. At a charge of −2, with one unpaired electron and 91% of the atoms' spin on one Ni, it has 3 C at 1.98 to 2.16 Å, where Al had 4 C at 1.91 to 2.17 Å, and lies 0.3 Å off the site."]}, "run_times": {"this_property": ["Our DFT code, r²SCAN single point (7 atoms, 121 k-points): 3 s on 4 vCPUs (AMD EPYC).", "Our DFT code, HSE06 single point with band energies (7 atoms, 121 k-points, bands at 3 k-points): 17 s on 16 vCPUs (AMD EPYC).", "Our DFT code, r²SCAN single point with band energies (7 atoms, 432 k-points, bands at 4 k-points): 2 s on 4 vCPUs (AMD EPYC).", "Our DFT code, r²SCAN DFPT Γ-point phonons, permittivity and Born charges with their ground state (7 atoms, 256 k-points, 256-point k-mesh for the field's response in a reduced basis): 94 s on 16 vCPUs (Intel Xeon).", "pydefect, finite-size charge corrections, 26 runs: 2 to 3 s each on 4 vCPUs, summing to 62 s.", "Its runs, timed or not, include those on the perfect crystal, and the semilocal search for the defect's structures."]}}